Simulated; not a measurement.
{"fragment": "CH2CHCCH", "formula": "C4H4", "face": "Ir(211)", "about": "Part of a network of reactions for the thermal atomic layer deposition of Ir on itself. The slab was cut from the crystal at rev-vdW-DF2's lattice (a = 3.859 Å), and is 8.5 Å thick, with its lowest 50% of atoms held. It has (111) terraces three atoms wide, between (100) steps. In rev-vdW-DF2's tests of this slab with Cl, CO and an adatom, a finer k-mesh than the energies' moved an energy of adsorption by up to 0.008 eV (0.4%), a wider cell (where the site was the same) by 0.009 eV (0.5%), and more held layers by 0.02 eV (1.2%), where the percentages are of those energies' mean size.", "method": "Plane-wave PAW DFT. rev-vdW-DF2 made the structures and vibrations, from starts that learned potentials proposed, and r²SCAN+rVV10, optB88-vdW and RPBE are single points on those structures. optB88-vdW is close kin to rev-vdW-DF2, so their agreement shows little, and RPBE has no dispersion, so it binds large fragments too weakly. A star marks what is adsorbed. Each fragment is alone in its cell on a clean face, where a film that grows is crowded and rough. Energies are electronic, with no zero-point energy unless they say so. The slab is Ir72, with its lowest 36 atoms held, in a cell of 1.09 nm² by 25 Å, with a dipole correction. Its k-mesh is 2×2 shifted for structures and 3×3 shifted for energies, which are extrapolated from a Gaussian smearing of 0.2 eV. Each energy had a search for lower electronic states. rev-vdW-DF2's also tested for a magnet, and the other methods have spin only where it found one. Free molecules and solids were relaxed in rev-vdW-DF2 too, in cells and meshes of their own, and each method has one cutoff for them and the slab. Atoms count as bonded within 1.22 times the sum of their covalent radii plus 0.1 Å, and hollows of different stacking aren't told apart. Wavenumbers are with the slab held still, so by the reduced mass the stretch of a bond to one of its atoms is too low, by up to about half where that atom is much the lighter.", "search": "The learned potential PET-MAD relaxed 112 starts, which were made by docking it at random sites. It then tried 64 changes to the lowest. Another learned potential relaxed 144 more starts. DFT relaxed 3 of the proposed structures.", "known_errors": ["Against 9 binding energies of H, O and small molecules on Ru, Rh and Ir, derived from measurements, the mean absolute error was 0.33 eV (29% of the mean size) in rev-vdW-DF2, 0.49 (43%) in r²SCAN+rVV10, 0.33 (29%) in optB88-vdW and 0.29 (25%) in RPBE. In rev-vdW-DF2, all of them were too strong. RPBE's error is mostly that of NH₃ and two alkanes, which it binds too weakly or not at all. In rev-vdW-DF2, 7 differences between them of over 0.2 eV (0.61 on average) were 25% off, and 100% had the right sign. So rev-vdW-DF2 missed our pass mark (0.2 eV and 25%, with differences under 50% off and 85% right in sign). Trends between faces are barely tested. No measured case had a halogen, a precursor or a large ligand, or was on Mo or a compound.", "A random 75 early fragments were searched again, about three times as hard and from another seed. In rev-vdW-DF2 that found a state over 0.1 eV lower (3% of a mean formation energy) in 6 of them, by at most 0.8 eV. The larger ones among them had had about 50 to 65 starts on PET-MAD, where later ones have 112."], "first_starts_that_became_something_else_on_PET-MAD": {"CH2CHCC* + H*": 1, "CHCHCCH* + H*": 1}, "adsorption_energy_eV": {"reaction": "CH2CHCCH(g) → CH2CHCCH*", "rev-vdW-DF2": -4.26, "r²SCAN+rVV10": -4.81, "optB88-vdW": -3.96, "RPBE": -2.85, "range": "1.96 eV, 49% of their mean size (0.85 eV without RPBE)", "signs": "agree"}, "formation_energy_eV": {"reaction": "4 CH4(g) → CH2CHCCH* + 6 H2(g)", "rev-vdW-DF2": 2.65, "r²SCAN+rVV10": 2.82, "optB88-vdW": 2.83, "RPBE": 4.27, "range": "1.62 eV, 52% of their mean size (0.18 eV without RPBE)", "signs": "agree"}, "desorption": {"about": "Whole, by detailed balance with an ideal gas, assuming that every collision sticks with no barrier, on 15 sites a nm². It may react sooner. The adsorbate's atoms vibrate harmonically on a rigid slab, with imaginary modes and those under 50 cm⁻¹ raised to that, which understates the entropy of what is loosely bound.", "°C": [200, 300, 400], "rev-vdW-DF2_zero_point_change_on_adsorbing_eV": 0.06, "free_energy_of_adsorption_at_10_Pa_eV": {"rev-vdW-DF2": [-2.74, -2.42, -2.11], "r²SCAN+rVV10": [-3.29, -2.97, -2.66], "optB88-vdW": [-2.44, -2.13, -1.81], "RPBE": [-1.33, -1.01, -0.7]}, "log10_rate_constant_per_s": {"rev-vdW-DF2": [-25.1, -17.3, -11.8], "r²SCAN+rVV10": [-31.0, -22.1, -15.9], "optB88-vdW": [-22.0, -14.7, -9.6], "RPBE": [-10.1, -4.9, -1.3], "range": [20.9, 17.2, 14.6], "range_without_RPBE": [9.0, 7.4, 6.3]}}, "in_rev-vdW-DF2": {"bonded": "C to 2 Ir (×2); C to 1 Ir (×2)", "bonds_to_the_slab_Å": {"C1–Ir(s)": [2.1, 2.11], "C3–Ir(s)": [2.05, 2.14], "C4–Ir(s)": [2.17], "C6–Ir(s)": [2.17]}, "own_bonds_Å": {"C1–H2": 1.1, "C1–C3": 1.47, "C3–C4": 1.44, "C4–H5": 1.1, "C4–C6": 1.49, "C6–H7": 1.1, "C6–H8": 1.1}, "bader_charge_e": -0.42, "bader_charges_e": {"C1": -0.22, "H2": 0.07, "C3": -0.21, "C4": -0.08, "H5": 0.06, "C6": -0.12, "H7": 0.05, "H8": 0.04}, "work_function_eV": {"clean": 5.53, "with_it": 4.96}, "d_band_centre_of_the_bonded_atoms_when_clean_eV": -2.03, "largest_move_of_a_slab_atom_Å": 0.16, "wavenumbers_cm-1": "169 219 339 396 416 463 497 530 621 650 777 825 924 990 1042 1084 1105 1199 1338 1366 2929 2975 2998 3013", "poses_and_their_eV_above_it_on_the_structures_mesh": [["C to 2 Ir (×2); C to 1 Ir (×2)", 0.0], ["C to 2 Ir (×2); C to 1 Ir (×2)", 0.28], ["C to 2 Ir; C to 1 Ir (×3)", 0.28]], "structure_Å": "C1 0.00 0.00 0.71; H2 -0.11 0.65 1.59; C3 1.12 -0.95 0.64; C4 1.47 -1.95 1.63; H5 0.88 -1.94 2.55; C6 2.67 -2.83 1.60; H7 3.61 -2.30 1.37; H8 2.75 -3.42 2.53; Ir(s) -0.24 0.84 -1.20; Ir(s) -1.73 -0.97 0.01; Ir(s) 1.88 -0.88 -1.26; Ir(s) 0.29 -2.81 0.03; Ir(s) 2.49 -4.34 0.05"}, "run_times": ["a search for a fragment's poses with the learned potential PET-MAD (80 atoms): 605 s on 16 vCPUs (AMD EPYC).", "relaxations with a learned potential, and not DFT (80 atoms): 21 s on one shared H100.", "rev-vdW-DF2 relaxation of a slab, 4 runs (72 to 80 atoms): 37 to 650 s each on 16 vCPUs (AMD EPYC, Intel Xeon).", "rev-vdW-DF2 single point on a slab, with a search for lower electronic states, 3 runs (72 to 80 atoms): 23 to 1,690 s each on 16 vCPUs (AMD EPYC, Intel Xeon).", "r²SCAN+rVV10 single point on a slab, with a search for lower electronic states, 2 runs (72 to 80 atoms): 120 to 189 s each on 16 vCPUs (AMD EPYC, Intel Xeon).", "optB88-vdW single point on a slab, with a search for lower electronic states, 2 runs (72 to 80 atoms): 48 to 88 s each on 16 vCPUs (AMD EPYC, Intel Xeon).", "RPBE single point on a slab, with a search for lower electronic states, 2 runs (72 to 80 atoms): 37 to 107 s each on 16 vCPUs (AMD EPYC, Intel Xeon).", "rev-vdW-DF2 force constants of an adsorbate by finite differences in the DFT code, 2 runs (80 atoms): 464 to 592 s each on 16 vCPUs (AMD EPYC, Intel Xeon)."]}